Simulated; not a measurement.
{"formula": "SrAg2ZnF8", "space_group": "P-1", "property": "dielectric response", "method": {"name": "r²SCAN finite displacements for the vibrations and the Born charges, by forces and Berry phases, and HSE06 perturbation theory for the electronic permittivity, at 0 K, in its magnetic order", "program": "dft", "known_error": "In our tests of this method on magnetic insulators in which HSE06 gave a value, most of them with a U, the electronic permittivity was typically 5% from the measured one (12 crystals, whose mean errors reached 10%), and the static one typically 7% (15, many measured at room temperature, whose mean errors reached 21%), but no tested crystal had a moment on a 4d or 5d metal."}, "notes": ["Perturbation theory here doesn't take r²SCAN with spin, so the electronic permittivity is HSE06's, on the same structure.", "The indices and the reflectance, at normal incidence, hold well below the gap and above the vibrations, and the polarisability is by Clausius and Mossotti's relation. A single permittivity is a mean over directions, and the single index and the reflectance follow from the mean electronic permittivity. The principal indices are listed lowest first, and the birefringence is their spread.", "Tensors have x along a and y in the plane of a and b, and a Born tensor is that of the atom at its site's listed position, with a row for each direction of the field. An element's sites are numbered in the structure's order.", "The listed frequencies are harmonic, at Γ and transverse, with each degenerate set given once. Stability away from Γ wasn't calculated.", "The remaining notes are on the crystal's structure and ground state.", "r²SCAN can choose the wrong magnetic order, or give one to a crystal that really has none."], "caution": "Some of these results are doubtful; see the notes after them.", "structure": {"cell": {"a": 4.373, "b": 5.242, "c": 7.431, "alpha": 84.18, "beta": 90.22, "gamma": 87.61}, "sites": [["Ag", "2i", 0.4755, 0.4891, 0.2697], ["Sr", "1a", 0, 0, 0], ["Zn", "1b", 0, 0, 0.5], ["F", "2i", 0.1198, 0.7671, 0.3007], ["F", "2i", 0.1343, 0.766, 0.7356], ["F", "2i", 0.3532, 0.2307, 0.4852], ["F", "2i", 0.4443, 0.2599, 0.9619]], "relaxed_in": "r²SCAN", "starting_structure": "a calculated one from the Alexandria database"}, "values": {"static_permittivity": 7.94, "electronic_permittivity": 2.71, "ionic_permittivity": 5.23, "refractive_index": 1.65, "principal_refractive_indices": [1.503, 1.688, 1.741], "birefringence": 0.238, "reflectance_below_the_gap": 0.06, "electronic_polarisability_Å3_per_formula_unit": 14.7, "static_permittivity_tensor": [[8.96, -1.77, 0.43], [-1.77, 8.12, -0.34], [0.43, -0.34, 6.74]], "electronic_permittivity_tensor": [[2.63, -0.23, -0.18], [-0.23, 2.78, -0.27], [-0.18, -0.27, 2.72]], "born_charges_e": [{"site": "Ag", "mean": 2.09, "tensor": [[1.94, -0.32, -0.26], [-0.52, 2.14, -0.47], [-0.15, -0.37, 2.2]]}, {"site": "Sr", "mean": 2.65, "tensor": [[2.61, -0.07, -0.21], [0.08, 2.6, -0.08], [-0.16, -0.29, 2.75]]}, {"site": "Zn", "mean": 2.51, "tensor": [[2.37, -0.23, 0.19], [0.2, 2.92, -0.05], [-0.22, -0.22, 2.24]]}, {"site": "F1", "mean": -1.15, "tensor": [[-1.04, 0.49, -0.01], [0.47, -1.36, -0.09], [0.02, -0.1, -1.04]]}, {"site": "F2", "mean": -1.24, "tensor": [[-1.37, 0.67, -0.03], [0.48, -1.28, 0.01], [-0.03, -0.01, -1.06]]}, {"site": "F3", "mean": -1.07, "tensor": [[-0.97, -0.38, 0.01], [-0.36, -1.16, 0.3], [0.12, 0.24, -1.06]]}, {"site": "F4", "mean": -1.22, "tensor": [[-1.04, -0.31, 0.3], [-0.21, -1.1, 0.32], [0.22, 0.5, -1.53]]}], "infrared_active_frequencies_cm-1": [75, 99, 105, 115, 122, 147, 169, 185, 203, 214, 241, 270, 281, 323, 354, 376, 425, 439], "permittivity_that_each_adds": [0.61, 0.26, 0.28, 0.59, 0.04, 0.61, 0.01, 0.42, 0.77, 0.01, 0.17, 0.03, 0.41, 0.16, 0.11, 0.46, 0.06, 0.23], "other_optical_frequencies_cm-1": [87, 114, 118, 130, 151, 194, 203, 247, 264, 266, 310, 340, 373, 438, 476], "highest_polar_longitudinal_frequency_cm-1": 519}, "ground_state": {"method": "r²SCAN", "program": "dft", "energy_above_hull_meV_per_atom": 60, "magnetic_order": "antiferromagnetic"}, "notes_on_the_results": {"notes": ["Of the 5.23 that the ions add to the mean permittivity, 0.77 comes from the vibration at 203 cm⁻¹ (kinetic energy 59% F and 37% Zn), 0.61 from that at 75 cm⁻¹ (58% Sr and 30% F) and 0.61 from that at 147 cm⁻¹ (28% F, 27% Zn, 25% Ag and 20% Sr). The polar vibrations' mean frequency, weighted by what each adds and taken over inverse squares, is 136 cm⁻¹.", "The lowest optical vibration's kinetic energy is 58% Sr and 30% F, and the highest one's 94% F.", "Where the gap without exact exchange is narrow or closed, as it is here, HSE06's electronic permittivity can be far off.", "The structure's symmetry forbids piezoelectricity.", "For comparison, the crystal was relaxed again and calculated wholly in PBEsol, with a U of 5 eV on Ag. Its volume there is 1.0% larger. Its gap on the k-mesh is then 1.37 eV. That gives a mean electronic permittivity of 3.40 and a static one of 10.8, with the lowest vibration at 43 cm⁻¹. That relaxation, and any run in PBEsol with phonons or Berry phases, count in this record's times, but not in its values.", "The remaining notes are on the crystal's structure and ground state.", "Without a U, the gap in r²SCAN of a compound with moments on an open d shell can be several times too narrow."]}, "run_times": {"this_property": ["r²SCAN finite-difference Γ-point phonons with their ground state (24 atoms, 72 k-points, spin-polarised): 22 min on 16 vCPUs (Intel Xeon).", "r²SCAN single point with Berry-phase polarisation, 37 runs (24 atoms, 180 k-points, spin-polarised): 13 s to 2.8 min each on 16 vCPUs, summing to 52 min.", "HSE06 single point (24 atoms, 24 k-points, spin-polarised): 92 s on 16 vCPUs (Intel Xeon).", "HSE06 DFPT permittivity and Born charges with their ground state (24 atoms, 24 k-points, further k-points of its own for the field's response, spin-polarised): 12 min on 32 vCPUs (Intel Xeon).", "PBEsol+U single point, 3 runs (24 atoms, spin-polarised): from 5 s (36 k-points) to 33 s (112 k-points) on 16 vCPUs, summing to 44 s.", "PBEsol+U single point, 2 runs (24 atoms, 16 k-points, spin-polarised, light settings): 21 to 24 s each on 4 vCPUs (Intel Xeon).", "PBEsol+U search for the lowest filling of the orbitals, 2 runs (24 atoms, 12 k-points, spin-polarised, light settings): 20 to 36 s each on 4 vCPUs (Intel Xeon).", "PBEsol+U relaxation (24 atoms, 36 k-points, spin-polarised, 6 steps): 26 s on 16 vCPUs (Intel Xeon).", "PBEsol+U single point with band energies, 3 runs (24 atoms, 112 k-points, spin-polarised): from 14 s (bands at 30 k-points) to 46 s (bands at 37 k-points) on 16 vCPUs, summing to 82 s.", "PBEsol+U DFPT Γ-point phonons, permittivity and Born charges with their ground state (24 atoms, 72 k-points, further k-points of its own for the field's response, spin-polarised): 2.5 min on 16 vCPUs (AMD EPYC).", "Together these used 28 vCPU-hours."]}}